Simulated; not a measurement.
{"material": "Pnma Ni₃B(010) on Fm-3m Al(111)", "family": "joints between two conductors", "design": {"substrate": "Al", "film": "Ni3B", "fit": 1}, "method": "One abrupt interface between two stoichiometric slabs in vacuum, at 0 K, with the film strained to the substrate. Each crystal was relaxed beforehand in r²SCAN+rVV10 in VASP. The learned potential PET-MAD ranked its faces and endings, and with D3 chose the arrangement, and but for a ferromagnet set the film's thinning and inner displacements and each slab's far face, which DFT holds as they are. r²SCAN+rVV10 in our DFT code (PAW, 480 eV, dipole correction) relaxed up to 6 Å on each side of the interface, and the same atoms of each slab alone, for up to three pairs of endings. The values are those of the pair with the highest work of separation less what its two cuts cost in the potential.", "check_against_measurements": {"summary": "The works were compared with published values for 30 pairs. The 6 pairs of solid elements, whose values rest on estimated surface energies, were 0.27 J/m² off (root mean square), but the 24 of a metal on a carbide, nitride or boride, mostly measured as liquid drops and then raised by 28% (the median by which the solid metals' calculated surface energies exceed their liquids' measured surface tensions), were 1.3 J/m² too high on average, and their differences hardly beat predicting none (1.15 against 1.26 J/m²). The work functions of 41 faces, nearly all of elements, were 0.31 eV off, and 0.11 eV too low on average. Works between other compounds, and the distance, are unchecked. About a fifth of the library was added after this comparison: most of its magnets, ordered alloys and semimetals, every crystal of over 24 atoms, and those with Pr, Nd or a noble gas.", "properties": {"work of separation": {"bar": "missed, with an error in a change of 1.18 J/m², against a bar of 0.45 and 1.44 for predicting no change", "least_change_taken_as_resolved": "1.45 J/m²"}, "contact potential": {"bar": "missed, with an error in a change of 0.41 eV, against a bar of 0.30 and 0.82 for predicting no change", "least_change_taken_as_resolved": "0.45 eV"}}}, "known_limit": "Where a line on other endings gives only their values, their warnings weren't printed. Such an ending may have a field, charge in its bands, next to no gap or rearranged atoms, as about half of those in a test of junctions did.", "warnings": ["Nothing tests whether the two crystals would react, or whether this interface could be grown. Other faces, endings or oxygen contents can give very different values."], "substrate": {"formula": "Al", "space_group": "Fm-3m", "lattice_lengths_A": [3.978, 3.978, 3.978], "face": "(111)", "cells_in_the_ending": 1, "outer_planes_before_relaxing": "Al, Al at 2.3 Å", "bare_work_function_eV": 4.13}, "film": {"formula": "Ni3B", "space_group": "Pnma", "lattice_lengths_A": [5.139, 6.54, 4.328], "face": "(010)", "cells_in_the_ending": 1, "outer_planes_before_relaxing": "Ni₂, Ni₂ at 0.8 Å, Ni₂B₂ at 2.0 Å", "bare_work_function_eV": 4.92}, "fit": "4 cells of Ni₃B(010) on 13 of Al(111), with [102] along [3-41], in 89.1 Å² and 206 atoms; the film is strained by +1.5% and −1.3% in the plane and +0.2% along its normal", "values": {"work_of_separation_J_per_m2": 4.58, "shortest_distance_across_A": 2.22, "contact_potential_eV": 0.79}, "standard_errors": {"work_of_separation_J_per_m2": 0.17, "contact_potential_eV": 0.26, "shortest_distance_across_A": 0.01}, "definitions": {"work_of_separation_J_per_m2": "The energy to part the interface into two relaxed slabs, with the film still strained.", "shortest_distance_across_A": "The shortest distance between an atom of the substrate and one of the film.", "contact_potential_eV": "The film's work function less the substrate's, on the bare faces that join.", "standard_errors": "Rough allowances for tied endings, a field in a slab or charge in r²SCAN's bands. They aren't statistical, and leave out the method's own error."}, "search": ["the learned potential PET-MAD, with D3's dispersion, relaxed 48 placings of 3 pairs of endings, and has a work of separation of 4.75 J/m² for this one", "Ni₃B ends, before relaxing and in one cell of its face, in Ni₂, Ni₂ at 0.8 Å, Ni₂B₂ at 2.0 Å"], "other_endings": ["in the same DFT with Ni₃B ending in Ni₂, Ni₂B₂ at 1.2 Å, Ni₂ at 2.5 Å, which ranks 0.14 J/m² behind: contact potential +0.26 eV and work of separation 4.25 J/m²", "in the same DFT with Ni₃B ending in Ni₂B₂, Ni₂ at 1.2 Å, Ni₂ at 2.0 Å, which ranks 1.39 J/m² behind: contact potential +0.99 eV and work of separation 3.19 J/m²", "another pair of endings ties with the first, in this ranking or in the potential's alone, so its values could have come first"], "bonding": "shortest distance across 2.22 Å (Ni–Al, the film's atom first); contacts within 1.17 times their covalent radii and 0.7 Å of both atoms' shortest: Ni–Al 49.4 per nm² at 2.22–2.80 Å", "structure": {"cell_A": [[-2.813, 9.743, 0.0], [-7.032, -7.308, 0.0], [0.0, 0.0, 38.4]], "symbols": "Al Al Al Al Al Al Al Al Al Al Al Al Al Al Al Al Al Al Al Al Al Al Al Al Al Al Al Al Al Al Al Al Al Al Al Al Al Al Al Al Al Al Al Al Al Al Al Al Al Al Al Al Al Al Al Al Al Al Al Al Al Al Al Al Al Al Al Al Al Al Al Al Al Al Al Al Al Al Ni Ni B B Ni Ni Ni Ni Ni Ni B B Ni Ni Ni Ni Ni Ni B B Ni Ni Ni Ni Ni Ni B B Ni Ni Ni Ni Ni Ni B B Ni Ni Ni Ni Ni Ni B B Ni Ni Ni Ni Ni Ni B B Ni Ni Ni Ni Ni Ni B B Ni Ni Ni Ni Ni Ni B B Ni Ni Ni Ni Ni Ni B B Ni Ni Ni Ni Ni Ni B B Ni Ni Ni Ni Ni Ni B B Ni Ni Ni Ni Ni Ni B B Ni Ni Ni Ni Ni Ni B B Ni Ni Ni Ni Ni Ni B B Ni Ni Ni Ni Ni Ni B B Ni Ni Ni Ni", "substrate_atoms": 78, "positions_from_the_learned_potential_A": [[-4.22, -4.07, 6.72], [-5.62, -3.25, 9.04], [-5.63, -4.87, 11.33], [-4.22, -4.06, 13.63], [-5.59, -3.23, 16.0], [-5.78, -4.87, 18.5], [-5.63, -1.63, 6.72], [-7.03, -0.82, 9.04], [-7.03, -2.44, 11.33], [-5.63, -1.62, 13.63], [-7.06, -0.81, 15.97], [-7.25, -2.66, 18.0], [-7.03, 0.8, 6.72], [-8.44, 1.62, 9.04], [-8.44, -0.0, 11.33], [-7.03, 0.81, 13.63], [-8.41, 1.61, 15.87], [-1.97, 6.64, 18.74], [-2.81, -1.63, 6.72], [-4.22, -0.82, 9.04], [-4.22, -2.44, 11.33], [-2.81, -1.62, 13.63], [-4.25, -0.76, 16.3], [-4.26, -2.49, 18.56], [-4.22, 0.8, 6.72], [-5.62, 1.62, 9.04], [-5.63, -0.0, 11.33], [-4.22, 0.81, 13.63], [-5.7, 1.62, 15.91], [-6.55, 0.18, 18.57], [-5.63, 3.24, 6.72], [-7.03, 4.06, 9.04], [-7.03, 2.44, 11.33], [-5.63, 3.25, 13.63], [-7.01, 4.11, 15.9], [-6.63, 2.9, 18.3], [-1.41, 0.8, 6.72], [-2.81, 1.62, 9.04], [-2.81, -0.0, 11.33], [-1.41, 0.81, 13.63], [-2.86, 1.57, 15.84], [-2.46, -0.13, 18.91], [-2.81, 3.24, 6.72], [-4.22, 4.06, 9.04], [-4.22, 2.44, 11.33], [-2.81, 3.25, 13.63], [-4.18, 4.01, 15.94], [-4.37, 1.58, 18.13], [-4.22, 5.67, 6.72], [-5.62, 6.49, 9.04], [-5.63, 4.87, 11.33], [-4.22, 5.68, 13.63], [-5.66, 6.59, 15.85], [-5.34, 5.1, 18.0], [-8.44, 3.24, 6.72], [-7.03, -5.69, 9.04], [-2.81, 9.74, 11.33], [-8.44, 3.25, 13.63], [-6.96, -5.67, 15.91], [-9.58, 2.37, 18.08], [-7.03, -4.07, 6.72], [-1.4, 4.06, 9.04], [-1.41, 2.44, 11.33], [-7.03, -4.06, 13.63], [-1.48, 3.99, 15.85], [-1.44, 2.08, 18.06], [-8.44, -1.63, 6.72], [-2.81, 6.49, 9.04], [-2.81, 4.87, 11.33], [-8.44, -1.62, 13.63], [-2.78, 6.48, 15.96], [-2.99, 4.1, 18.76], [-2.81, 8.11, 6.72], [-1.4, -0.82, 9.04], [-4.22, 7.31, 11.33], [-2.81, 8.12, 13.63], [-1.43, -0.73, 15.88], [-4.29, 7.48, 17.98], [-3.05, 4.03, 31.68], [-2.05, 6.58, 31.68], [-4.46, 7.85, 31.53], [-8.38, 1.06, 31.53], [-3.01, 8.61, 30.58], [-4.15, 6.2, 30.58], [-2.11, 5.16, 29.65], [-7.99, 0.27, 29.65], [-9.1, 2.4, 28.46], [-3.09, 7.18, 28.46], [-7.78, -1.36, 28.43], [-3.74, 5.3, 28.43], [-7.99, 0.25, 27.22], [-2.12, 5.16, 27.22], [-4.19, 6.18, 26.41], [-3.02, 8.58, 26.41], [-3.08, 4.02, 25.18], [-2.06, 6.57, 25.18], [-4.39, 7.79, 25.18], [-8.44, 1.14, 25.18], [-3.04, 8.57, 23.97], [-4.2, 6.17, 23.95], [-2.12, 5.19, 23.17], [-8.01, 0.28, 23.15], [-9.16, 2.31, 21.99], [-3.18, 7.16, 21.93], [-7.75, -1.29, 21.97], [-3.71, 5.21, 21.9], [-7.99, 0.3, 20.69], [-2.08, 5.24, 20.74], [-4.16, 6.07, 19.83], [-3.17, 8.41, 19.89], [-6.57, 0.38, 31.68], [-5.56, 2.93, 31.68], [-7.97, 4.19, 31.53], [-4.86, 4.72, 31.53], [-6.52, 4.96, 30.58], [-7.67, 2.54, 30.58], [-5.62, 1.51, 29.65], [-4.47, 3.92, 29.65], [-5.58, 6.06, 28.46], [-6.61, 3.52, 28.46], [-4.27, 2.3, 28.43], [-7.25, 1.65, 28.43], [-4.47, 3.9, 27.22], [-5.64, 1.51, 27.22], [-7.71, 2.53, 26.41], [-6.54, 4.92, 26.41], [-6.59, 0.37, 25.18], [-5.58, 2.91, 25.18], [-7.9, 4.13, 25.18], [-4.93, 4.8, 25.18], [-6.54, 4.91, 23.95], [-7.68, 2.53, 23.95], [-5.62, 1.56, 23.07], [-4.51, 3.86, 23.12], [-5.57, 5.96, 21.9], [-6.67, 3.54, 21.86], [-4.25, 2.25, 21.8], [-7.24, 1.66, 21.9], [-4.55, 3.86, 20.61], [-5.76, 1.68, 20.45], [-8.14, 2.62, 19.91], [-6.64, 4.96, 19.85], [-6.92, -6.32, 31.68], [-5.92, -3.77, 31.68], [-8.32, -2.51, 31.53], [-5.21, -1.98, 31.53], [-6.87, -1.74, 30.58], [-0.99, 3.15, 30.58], [-5.97, -5.19, 29.65], [-4.82, -2.78, 29.65], [-5.93, -0.64, 28.46], [-6.96, -3.17, 28.46], [-4.62, -4.4, 28.43], [-7.6, -5.05, 28.43], [-4.82, -2.8, 27.22], [-5.99, -5.19, 27.22], [-1.03, 3.14, 26.41], [-6.89, -1.77, 26.41], [-6.94, -6.33, 25.18], [-5.93, -3.78, 25.18], [-8.25, -2.56, 25.18], [-5.28, -1.9, 25.18], [-6.89, -1.73, 23.96], [-1.05, 3.13, 23.96], [-6.02, -5.22, 23.22], [-4.81, -2.77, 23.2], [-5.92, -0.52, 21.9], [-6.97, -3.12, 22.0], [-4.63, -4.38, 22.03], [-7.65, -4.98, 21.97], [-4.88, -2.78, 20.81], [-6.01, -5.1, 20.86], [-7.9, -3.98, 19.89], [-6.81, -1.69, 19.98], [-3.41, -2.67, 31.68], [-2.4, -0.12, 31.68], [-4.81, 1.15, 31.53], [-1.7, 1.67, 31.53], [-3.36, 1.92, 30.58], [-4.5, -0.5, 30.58], [-2.46, -1.54, 29.65], [-1.31, 0.87, 29.65], [-2.42, 3.01, 28.46], [-3.44, 0.48, 28.46], [-1.1, -0.75, 28.43], [-4.09, -1.39, 28.43], [-1.31, 0.86, 27.22], [-2.47, -1.54, 27.22], [-4.54, -0.51, 26.41], [-3.37, 1.88, 26.41], [-3.43, -2.68, 25.18], [-2.42, -0.13, 25.18], [-4.74, 1.09, 25.18], [-1.76, 1.75, 25.18], [-3.37, 1.86, 23.92], [-4.53, -0.48, 23.93], [-2.48, -1.56, 23.12], [-1.31, 0.84, 23.11], [-2.44, 3.1, 21.91], [-3.34, 0.45, 21.82], [-1.23, -0.73, 21.81], [-4.12, -1.36, 21.94], [-1.03, 0.9, 20.58], [-2.62, -1.72, 20.62], [-4.6, -0.42, 19.78], [-3.11, 1.96, 19.92]], "relaxed_positions_A": [[-4.22, -4.07, 6.72], [-5.62, -3.25, 9.04], [-5.63, -4.87, 11.33], [-4.22, -4.06, 13.63], [-5.59, -3.23, 16.04], [-5.77, -4.83, 18.56], [-5.63, -1.63, 6.72], [-7.03, -0.82, 9.04], [-7.03, -2.44, 11.33], [-5.63, -1.62, 13.63], [-7.07, -0.81, 15.99], [-7.27, -2.65, 18.04], [-7.03, 0.8, 6.72], [-8.44, 1.62, 9.04], [-8.44, 0.0, 11.33], [-7.03, 0.81, 13.63], [-8.42, 1.6, 15.88], [-1.99, 6.63, 18.78], [-2.81, -1.63, 6.72], [-4.22, -0.82, 9.04], [-4.22, -2.44, 11.33], [-2.81, -1.62, 13.63], [-4.25, -0.77, 16.2], [-4.28, -2.44, 18.58], [-4.22, 0.8, 6.72], [-5.62, 1.62, 9.04], [-5.63, 0.0, 11.33], [-4.22, 0.81, 13.63], [-5.71, 1.62, 15.93], [-6.55, 0.18, 18.61], [-5.63, 3.24, 6.72], [-7.03, 4.06, 9.04], [-7.03, 2.44, 11.33], [-5.63, 3.25, 13.63], [-7.01, 4.09, 15.92], [-6.63, 2.9, 18.34], [-1.41, 0.8, 6.72], [-2.81, 1.62, 9.04], [-2.81, 0.0, 11.33], [-1.41, 0.81, 13.63], [-2.85, 1.57, 15.85], [-2.48, -0.13, 18.94], [-2.81, 3.24, 6.72], [-4.22, 4.06, 9.04], [-4.22, 2.44, 11.33], [-2.81, 3.25, 13.63], [-4.19, 4.0, 15.98], [-4.36, 1.58, 18.16], [-4.22, 5.67, 6.72], [-5.62, 6.49, 9.04], [-5.63, 4.87, 11.33], [-4.22, 5.68, 13.63], [-5.64, 6.58, 15.86], [-5.36, 5.12, 18.03], [-8.44, 3.24, 6.72], [-7.03, -5.69, 9.04], [-2.81, 9.74, 11.33], [-8.44, 3.25, 13.63], [-6.96, -5.67, 15.94], [-9.58, 2.39, 18.14], [-7.03, -4.07, 6.72], [-1.4, 4.06, 9.04], [-1.41, 2.44, 11.33], [-7.03, -4.06, 13.63], [-1.48, 4.0, 15.87], [-1.45, 2.1, 18.09], [-8.44, -1.63, 6.72], [-2.81, 6.49, 9.04], [-2.81, 4.87, 11.33], [-8.44, -1.62, 13.63], [-2.79, 6.47, 15.98], [-3.01, 4.11, 18.78], [-2.81, 8.11, 6.72], [-1.4, -0.82, 9.04], [-4.22, 7.31, 11.33], [-2.81, 8.12, 13.63], [-1.42, -0.73, 15.9], [-4.29, 7.48, 18.01], [-3.07, 4.04, 31.73], [-2.06, 6.59, 31.73], [-4.47, 7.86, 31.59], [-8.39, 1.07, 31.59], [-3.02, 8.62, 30.63], [-4.17, 6.2, 30.63], [-2.12, 5.17, 29.7], [-8.0, 0.27, 29.7], [-9.11, 2.41, 28.52], [-3.11, 7.19, 28.52], [-7.8, -1.35, 28.48], [-3.75, 5.31, 28.48], [-8.0, 0.25, 27.27], [-2.14, 5.17, 27.27], [-4.21, 6.19, 26.46], [-3.04, 8.59, 26.46], [-3.09, 4.03, 25.23], [-2.08, 6.58, 25.23], [-4.4, 7.8, 25.23], [-8.46, 1.15, 25.23], [-3.05, 8.58, 24.02], [-4.22, 6.18, 24.0], [-2.14, 5.21, 23.21], [-8.01, 0.29, 23.19], [-9.16, 2.32, 22.04], [-3.18, 7.17, 21.99], [-7.77, -1.3, 22.0], [-3.73, 5.22, 21.93], [-7.99, 0.29, 20.71], [-2.09, 5.25, 20.76], [-4.19, 6.08, 19.87], [-3.16, 8.4, 19.93], [-6.59, 0.39, 31.73], [-5.58, 2.94, 31.73], [-7.99, 4.2, 31.59], [-4.88, 4.72, 31.59], [-6.54, 4.97, 30.63], [-7.68, 2.55, 30.63], [-5.64, 1.52, 29.7], [-4.49, 3.93, 29.7], [-5.6, 6.06, 28.52], [-6.62, 3.53, 28.52], [-4.28, 2.3, 28.48], [-7.27, 1.66, 28.48], [-4.49, 3.91, 27.27], [-5.65, 1.52, 27.27], [-7.72, 2.54, 26.46], [-6.55, 4.93, 26.46], [-6.61, 0.38, 25.23], [-5.6, 2.92, 25.23], [-7.92, 4.14, 25.23], [-4.94, 4.8, 25.23], [-6.55, 4.92, 24.0], [-7.7, 2.54, 24.0], [-5.64, 1.58, 23.12], [-4.5, 3.88, 23.16], [-5.58, 5.99, 21.96], [-6.67, 3.54, 21.92], [-4.26, 2.26, 21.86], [-7.25, 1.66, 21.93], [-4.55, 3.86, 20.64], [-5.75, 1.68, 20.49], [-8.11, 2.61, 19.96], [-6.63, 4.96, 19.9], [-6.94, -6.31, 31.73], [-5.93, -3.76, 31.73], [-8.34, -2.5, 31.59], [-5.23, -1.97, 31.59], [-6.89, -1.73, 30.63], [-1.0, 3.16, 30.63], [-5.99, -5.18, 29.7], [-4.84, -2.77, 29.7], [-5.95, -0.63, 28.52], [-6.98, -3.17, 28.52], [-4.63, -4.39, 28.48], [-7.62, -5.04, 28.48], [-4.84, -2.79, 27.27], [-6.01, -5.18, 27.27], [-1.04, 3.15, 26.46], [-6.9, -1.77, 26.46], [-6.96, -6.32, 25.23], [-5.95, -3.78, 25.23], [-8.27, -2.56, 25.23], [-5.29, -1.9, 25.23], [-6.9, -1.73, 24.01], [-1.07, 3.15, 24.0], [-6.04, -5.19, 23.26], [-4.81, -2.76, 23.24], [-5.94, -0.5, 21.95], [-6.97, -3.12, 22.04], [-4.64, -4.38, 22.08], [-7.66, -4.98, 21.99], [-4.87, -2.79, 20.83], [-6.0, -5.11, 20.9], [-7.92, -3.99, 19.94], [-6.8, -1.7, 20.02], [-3.42, -2.66, 31.73], [-2.42, -0.11, 31.73], [-4.83, 1.16, 31.59], [-1.71, 1.68, 31.59], [-3.38, 1.92, 30.63], [-4.52, -0.5, 30.63], [-2.47, -1.53, 29.7], [-1.32, 0.88, 29.7], [-2.43, 3.02, 28.52], [-3.46, 0.49, 28.52], [-1.12, -0.74, 28.48], [-4.1, -1.39, 28.48], [-1.32, 0.86, 27.27], [-2.49, -1.53, 27.27], [-4.56, -0.51, 26.46], [-3.39, 1.89, 26.46], [-3.44, -2.67, 25.23], [-2.43, -0.12, 25.23], [-4.75, 1.1, 25.23], [-1.78, 1.76, 25.23], [-3.38, 1.87, 23.97], [-4.55, -0.47, 23.98], [-2.49, -1.54, 23.16], [-1.31, 0.86, 23.14], [-2.44, 3.12, 21.96], [-3.33, 0.46, 21.87], [-1.23, -0.72, 21.84], [-4.14, -1.35, 21.98], [-1.02, 0.89, 20.58], [-2.62, -1.71, 20.66], [-4.6, -0.4, 19.86], [-3.11, 1.97, 19.97]], "largest_force_eV_per_A": 0.016}, "run_times": ["structure search with the learned potential PET-MAD and D3 (206 atoms): 496 s on 16 vCPUs (AMD EPYC).", "r²SCAN+rVV10 relaxation of a slab in our DFT code, 7 runs (78 to 206 atoms): 25 to 387 s each on 16 vCPUs (AMD EPYC, Intel Xeon).", "r²SCAN+rVV10 single point of a slab in our DFT code, 7 runs (78 to 206 atoms): 19 to 533 s each on 16 vCPUs (AMD EPYC)."]}